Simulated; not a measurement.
{"formula": "MnFe2", "space_group": "I4_1/amd", "property": "relaxed structure and formation energy", "method": {"name": "r²SCAN", "program": "dft", "known_error": "On magnetic metals in our tests, it missed measured formation enthalpies by 0.08 eV per atom and volumes by 2% on average. Its competing phases and elements may have used any of our builds. Put on one zero, their energies agreed within 0.13 meV per atom in nine of ten, but about one magnetic run in fifty ended in another state."}, "notes": ["A learned potential took the relaxation's first steps, and DFT finished it. No distortion of lower symmetry was looked for, except any that an order of spins or orbitals brings, so the crystal may be unstable against one.", "The hull is built from a list of measured and predicted phases of these elements, in the same method. Most of those were relaxed by a learned potential and then loosely by DFT, which in a few left the potential's cell as it was.", "In our tests the cohesive energies of 22 transition metals missed by 0.4 eV per atom on average, and a compound carries its elements' errors in proportion.", "The states at the Fermi level are averaged over about 0.1 eV.", "A label such as Fe1 counts that element's sites, in the structure's order.", "The formation energy is relative to antiferromagnetic δ-Mn (lower in r²SCAN than its usual form) and ferromagnetic bcc Fe.", "r²SCAN puts the magnetic metals Cr, Fe and Co too low in energy beside many of their compounds, so one that has been made can seem unstable, most of all where that element is among its competing phases. In our tests, the formation energies of CoSb, Co₂P, Zr₂Co, HfCo₂, FeGe, FeSi and Cr₃Si lay about 0.1 to 0.2 eV per atom above measured ones, but those of Pt's alloys with Cr or Fe (CrPt₃, FePt, FePt₃ and Fe₃Pt) lay about as far below.", "r²SCAN can give a metal moments that are too large, or that the real one lacks, and can choose the wrong order.", "r²SCAN's large moments on Mn made several metals' volumes over 5% too large in our tests."], "structure": {"origin_choice": 2, "cell": {"a": 3.731, "c": 22.106}, "sites": [["Mn", "8e", 0, 0.25, 0.2906], ["Fe", "8e", 0, 0.25, 0.1247], ["Fe", "8e", 0, 0.25, 0.7973]], "relaxed_in": "r²SCAN", "before_relaxation": {"source": "a calculated one from the Alexandria database", "space_group": "I4_1/amd", "origin_choice": 2, "cell": {"a": 3.482, "c": 21.898}, "sites": [["Mn", "8e", 0, 0.25, 0.2944], ["Fe", "8e", 0, 0.25, 0.1246], ["Fe", "8e", 0, 0.25, 0.793]]}}, "values": {"formation_energy_eV_per_atom": 0.101, "energy_above_hull_meV_per_atom": 101, "cohesive_energy_eV_per_atom": 4.09, "band_gap_eV": 0.0, "states_at_fermi_level_per_eV_per_atom": 0.35, "unenhanced_sommerfeld_coefficient_mJ_per_K2_per_mol_of_atoms": 0.84, "density_g_per_cm3": 7.19, "volume_Å3_per_atom": 12.82, "magnetic_order": "antiferromagnetic", "kind_of_order_is_decided_in_this_method": true, "net_moment_μB_per_formula_unit": 0.0, "dimensions_of_bonding": 3, "is_polar": false, "nearest_neighbours_Å": {"Fe–Fe": 2.53, "Mn–Mn": 2.59}, "neighbours": {"Mn": "2 Mn at 2.59 Å and 10 Fe (2 at 2.63, 6 at 2.64 and 2 at 2.69 Å) [cuboctahedron]", "Fe1": "8 Fe (2 at 2.53, 2 at 2.54 and 4 at 2.64 Å) and 4 Mn (2 at 2.63 and 2 at 2.64 Å) [cuboctahedron]", "Fe2": "6 Fe (2 at 2.53, 2 at 2.54 and 2 at 2.80 Å) and 6 Mn (4 at 2.64 and 2 at 2.69 Å) [cuboctahedron]"}, "lowest_mixture_of_other_formulas": [{"formula": "Fe", "share_of_atoms": 0.667}, {"formula": "Mn", "share_of_atoms": 0.333}], "energy_above_that_mixture_meV_per_atom": 101}, "notes_on_the_results": {"notes": ["Another structure of this formula, one from Alexandria in space group Cmcm, lies 60 meV per atom above the crystal."]}, "run_times": {"relaxation_and_ground_state": ["The learned potential PET-OMat, first guess at the structure, which DFT may not use (12 atoms): 7 s on 4 vCPUs (AMD EPYC).", "r²SCAN single point, 23 runs (12 atoms, spin-polarised): from 19 s (100 k-points) to 66 s (288 k-points, light settings) on 4 vCPUs (Intel Xeon), summing to 16 min.", "r²SCAN single point, 44 runs (spin-polarised): from 8 s to 40 s (both of those: 12 atoms, 288 k-points, light settings) on 16 vCPUs, summing to 16 min.", "r²SCAN relaxation, 6 runs (spin-polarised): from 24 s (12 atoms, 288 k-points, 8 steps) to 2.0 min (24 atoms, 128 k-points, 13 steps) on 16 vCPUs (Intel Xeon), summing to 4.2 min.", "r²SCAN single point, 3 runs (12 atoms, 288 k-points, spin-polarised, light settings): 2.5 to 4.0 min each on 4 vCPUs (Intel Xeon), summing to 9.2 min.", "r²SCAN single point, 3 runs (12 atoms, 288 k-points, spin-polarised, light settings): 30 to 98 s each on 16 vCPUs (Intel Xeon), summing to 3.2 min.", "r²SCAN single point with band energies (12 atoms, 675 k-points, bands at 152 k-points, spin-polarised): 47 s on 16 vCPUs (Intel Xeon).", "Together these used 8.2 vCPU-hours."]}}